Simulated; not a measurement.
{"formula": "LaAgAu2Ga2", "space_group": "P-3m1", "property": "relaxed structure and formation energy", "method": {"name": "r²SCAN", "program": "our DFT code", "known_error": "On alloys and other crystals with few anions or none in our tests, it missed measured formation enthalpies by 0.05 eV per atom and volumes by 1.5% on average. Its competing phases and elements may have used any of our builds. Put on one zero, their energies agreed within 0.13 meV per atom in nine of ten, but about one magnetic run in fifty ended in another state."}, "notes": ["A learned potential took the relaxation's first steps, and DFT finished it. No distortion of lower symmetry was looked for, except any that an order of spins or orbitals brings, so the crystal may be unstable against one.", "The values with spin–orbit coupling rest on a further run, with no atom moved. All the others leave it out. In our tests on six compounds, our DFT code and VASP differed by 0.01 eV per atom on average in the coupling's effect on the formation energy.", "The hull is built from a list of measured and predicted phases of these elements, in the same method. Most of those were relaxed by a learned potential and then loosely by DFT, which in a few left the potential's cell as it was.", "In our tests the cohesive energies of 22 transition metals missed by 0.4 eV per atom on average, and a compound carries its elements' errors in proportion.", "The states at the Fermi level are averaged over about 0.1 eV.", "The formation energy is relative to double hcp La, fcc Ag, fcc Au and α-Ga.", "Our list of phases has no other structure of this formula, so none was compared."], "values": {"formation_energy_eV_per_atom": -0.565, "energy_above_hull_meV_per_atom": 69, "cohesive_energy_eV_per_atom": 3.79, "band_gap_eV": 0.0, "states_at_fermi_level_per_eV_per_atom": 0.51, "unenhanced_sommerfeld_coefficient_mJ_per_K2_per_mol_of_atoms": 1.2, "density_g_per_cm3": 10.51, "volume_Å3_per_atom": 20.55, "magnetic_order": "none", "formation_energy_with_spin_orbit_eV_per_atom": -0.581, "band_gap_with_spin_orbit_eV": 0.0, "states_at_fermi_level_with_spin_orbit_per_eV_per_atom": 0.5, "dimensions_of_bonding": 3, "is_polar": false, "nearest_neighbours_Å": {"Au–Ga": 2.58, "Ag–Ga": 2.92, "La–Au": 3.31}, "neighbours": {"La": "6 Au at 3.31 Å, 6 Ga at 3.38 Å and 2 Ag at 3.56 Å", "Ag": "6 Ga at 2.92 Å, 6 Au at 2.98 Å and 2 La at 3.56 Å", "Au": "4 Ga (3 at 2.58 and 1 at 2.86 Å), 3 Ag at 2.98 Å and 3 La at 3.31 Å", "Ga": "4 Au (3 at 2.58 and 1 at 2.86 Å), 3 Ag at 2.92 Å and 3 La at 3.38 Å"}, "shortest_distances_of_other_pairs_Å": {"Ga–Ga": 3.77, "Au–Au": 3.94}, "lowest_mixture_of_other_formulas": [{"formula": "LaAu2Ga2", "space_group": "P4/nmm", "share_of_atoms": 0.833, "formation_energy_eV_per_atom": -0.76, "structure_is_from": "Alexandria"}, {"formula": "Ag", "share_of_atoms": 0.167}], "energy_above_that_mixture_meV_per_atom": 69}, "structure": {"cell": {"a": 4.47, "c": 7.125}, "sites": [["La", "1a", 0, 0, 0], ["Ag", "1b", 0, 0, 0.5], ["Au", "2d", "1/3", "2/3", 0.291], ["Ga", "2d", "1/3", "2/3", 0.6926]], "relaxed_in": "r²SCAN", "before_relaxation": {"source": "a calculated one from the Alexandria database", "space_group": "P-3m1", "cell": {"a": 4.552, "c": 6.991}, "sites": [["La", "1a", 0, 0, 0], ["Ag", "1b", 0, 0, 0.5], ["Au", "2d", "1/3", "2/3", 0.2854], ["Ga", "2d", "1/3", "2/3", 0.7]]}}, "notes_on_the_results": {"notes": ["No lower state came from starting with parallel or opposed spins."]}, "run_times": {"relaxation_and_ground_state": ["The learned potential PET-MAD, first guess at the structure, which DFT may not use (6 atoms): 10 s on 4 vCPUs (AMD EPYC).", "Our DFT code, r²SCAN single point, 7 runs: from 7 s (6 atoms, 288 k-points, light settings) to 29 s (12 atoms, 144 k-points, spin-polarised, light settings) on 4 vCPUs (Intel Xeon), summing to 98 s.", "Our DFT code, r²SCAN single point, 2 runs (12 atoms, 144 k-points, spin-polarised, light settings): 14 to 17 s each on 16 vCPUs (Intel Xeon).", "Our DFT code, r²SCAN relaxation (6 atoms, 450 k-points, 7 steps): 23 s on 4 vCPUs (Intel Xeon).", "Our DFT code, r²SCAN single point with band energies (6 atoms, 450 k-points, bands at 237 k-points): 30 s on 4 vCPUs (Intel Xeon).", "Our DFT code, r²SCAN single point with density of states (6 atoms, 196 k-points, 1,568-point k-mesh for the density of states): 18 s on 4 vCPUs (Intel Xeon).", "Our DFT code, r²SCAN+SOC single point with density of states (6 atoms, 196 k-points, 1,568-point k-mesh for the density of states): 12 s on 16 vCPUs (Intel Xeon).", "Together these used 23 vCPU-minutes."]}}